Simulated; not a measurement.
{"formula": "Cs5GeP3", "space_group": "Pnma", "property": "refractive index and optical absorption", "method": {"name": "r²SCAN+rVV10 by independent particles, moved to HSE06's gap, without excitons, local fields, phonons or spin–orbit coupling", "program": "dft", "known_error": "In our tests on 54 crystals with direct gaps over 1.2 eV, it missed the refractive index measured below the gap by 3% on average, while Abbe numbers were about a quarter too high, and absorption near the edge was often only half the measured."}, "notes": ["The onsets share the error of HSE06's gap. In our tests on 150 semiconductors to which it gave 1 to 4 eV, HSE06 missed the measured gap by 0.3 eV on average, and was up to about 1 eV too narrow in ionic ones.", "Coordinates of k are in the reciprocal axes of the conventional cell."], "caution": "The crystal's structure or ground state is in some doubt; see the notes after the results.", "values": {"refractive_index_at_long_wavelengths": 2.46, "electronic_permittivity": 6.07, "refractive_index_at_589_nm": 2.91, "refractive_index_at_589_nm_by_polarisation": {"along a": 3.08, "along b": 2.38, "along c": 3.21}, "birefringence_at_long_wavelengths": 0.4, "birefringence_at_589_nm": 0.828, "abbe_number": null, "onset_of_direct_absorption_at_1_per_μm_eV": 1.77, "onset_above_band_gap_eV": 0.25, "onset_of_direct_absorption_at_10_per_μm_eV": 2.27, "direct_absorption_at_589_nm_per_μm": 5.7, "efficiency_of_an_ideal_solar_cell_0.5_μm_thick_by_direct_absorption_percent": 22.9}, "structure": {"cell": {"a": 14.172, "b": 5.95, "c": 15.508}, "sites": [["Cs", "4c", 0.0468, 0.25, 0.1554], ["Cs", "4c", 0.0627, 0.25, 0.4517], ["Cs", "4c", 0.1202, 0.25, 0.6876], ["Cs", "4c", 0.2762, 0.25, 0.2954], ["Cs", "4c", 0.3546, 0.25, 0.5508], ["Ge", "4c", 0.261, 0.25, 0.9348], ["P", "4c", 0.103, 0.25, 0.9139], ["P", "4c", 0.3084, 0.25, 0.0739], ["P", "4c", 0.3663, 0.25, 0.8241]], "relaxed_in": "r²SCAN+rVV10", "starting_structure": "a measured one from the Crystallography Open Database"}, "ground_state": {"method": "r²SCAN+rVV10", "program": "dft", "energy_above_hull_meV_per_atom": 0, "magnetic_order": "none"}, "notes_on_the_results": {"notes": ["Every transition is moved up by 0.46 eV, which makes the least direct gap 1.74 eV, as in HSE06. The band gap in HSE06 is 1.52 eV, and without phonons nothing is absorbed between the two.", "The transition across r²SCAN+rVV10's least direct gap, at a point near k = (0, 0.43, 0), is weak: its Kane energy 2|p|²/m is 0.11 eV, as a mean over polarisations (0.33 along a, 0.00 along b and 0.00 along c). That is summed over the 2 transitions within about 0.03 eV of the lowest. The first transition at that point whose mean Kane energy is 1 eV or more lies 1.88 eV higher.", "Some polarisation reaches 1 per μm at 1.74 eV, and at 1.96 eV all of them do, a spread of 0.21 eV. By axis, it is first reached at 1.74 eV along a, 1.96 eV along b and 1.77 eV along c.", "Up to 9 eV, the mean ε₂, smoothed by 0.1 eV, has peaks of 5.2 at 2.7 eV and 6.5 at 5.3 eV.", "Light of 589 nm lies above the direct gap, so the index there is the real part of a complex one, which we haven't tested and which can change fast with the wavelength. The mean index doesn't rise from 656 nm to 486, where it is 2.92 and 2.89, so it has no Abbe number.", "Sunlight (AM1.5G) offers 28.2 mA/cm² above the band gap of 1.52 eV, of which a film 500 nm thick on a mirror, with no reflection at its front, absorbs 20.4 by direct transitions. With only the radiative loss of a perfect absorber with that gap, a film's efficiency would be 22.9%.", "The remaining notes are on the crystal's structure and ground state.", "At its size, the gap in r²SCAN+rVV10 is typically 20 to 40% too narrow, by our tests, and can be under half the real one."]}, "run_times": {"this_property": ["HSE06 single point with band energies (36 atoms, 4 k-points, bands at 9 k-points): 55 s on 32 vCPUs (AMD EPYC).", "r²SCAN+rVV10 single point with independent-particle optics (36 atoms, 12 k-points, 368 bands, k·p interpolation between the k-points): 1.7 min on 16 vCPUs (AMD EPYC).", "r²SCAN+rVV10 single point with independent-particle optics (36 atoms, 12 k-points, 1 k-point for the optics, 61 empty bands): 48 s on 16 vCPUs (AMD EPYC).", "Together these used 69 vCPU-minutes."]}}